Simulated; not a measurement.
{"film": "amorphous In–Zn oxide (In:Zn = 1:3)", "defect": "one added H", "method": "Plane-wave PAW DFT in VASP 6.6.1, with the potentials In_d, Ga_d_GW, Zn, O and H, at 450 eV, in a periodic amorphous cell of about 72 metal atoms, made self-consistent at the one k-point (¼, ¼, ¼). Each run begins with a rough one in PBEsol, which in a charged cell gives a BRMIX warning, as it starts from neutral atoms. Every run is a single point at a structure that r²SCAN relaxed in our DFT code, in a cell that a learned potential had quenched. A defect's structure is a minimum from a search about one site. It needn't be the lowest there, nor its charge the stable one. The cell has one defect for about 100 O, and a uniform background cancels any charge. Its O are matched to the perfect film's by the least movement, which also names any vacant site, and a distance from the defect is from the nearest of that site and its H. r²SCAN and LAK are meta-GGAs, and HSE06 is a screened hybrid. A hyperfine coupling, as ESR or ENDOR sees it, is between the cell's one unpaired electron and a nucleus, with the atoms at rest, scalar relativity and no spin–orbit coupling. It has an isotropic (Fermi contact) part and a dipolar one, and its principal values include both. The core's polarisation is included for O, and left out for the metals. The nuclear g-factors are 5.586 for ¹H, −0.758 for ¹⁷O, 1.231 for ¹¹⁵In, 1.344 for ⁶⁹Ga and 0.350 for ⁶⁷Zn, from PySCF's table. An atom's spin is that within its own sphere, so the atoms' spins add up to less than one, and H's small sphere holds only about 37% of a neutral H atom's. The spread is the share of the atoms over which the spin lies, by the participation ratio of their spins' sizes. The pattern's standard deviation is that in field of all the ESR lines together, resolved splittings included, from the couplings of all the cell's In, Ga and H, taken as those isotopes, over all directions, at a g of 2 and in a much greater field. It isn't one line's width, and where one nucleus gives most of it, ESR may see separate lines. In, Ga and Zn count as bonded to O within 2.65, 2.35 and 2.5 Å, and to H within 2.45, 2.2 and 2.25, and H to O within 1.3.", "film's_making": "The film is modelled by 7 cubic, periodic and stoichiometric cells of 153 atoms, with no surface and no hydrogen of their own. A learned potential cooled each from a melt, at 30 K/ps from 1,900 to 700 K, at no pressure. Most compositions were cooled more slowly, but those like this one then tend to crystallise. 3 more of this film's cells were dropped for beginning to crystallise. r²SCAN relaxed the cells to zero pressure, though a cube keeps a shear stress of about 1 GPa, and aged them: it put a vacancy (neutral, and +2) or a proton at each O, or a hydride beside each metal atom, relaxed, undid that and relaxed again, and kept any form that was over 0.04 eV lower with no O–O or metal–metal bond. A wider search can still find lower ones. A sputtered or ALD film isn't made so, and its structure may differ.", "known_errors": "Such a form is almost never the stable one, and many sites have none. Of about 2,100, 99% lay over the mean of the two neighbouring charges in HSE06, and a neutral H atom by 1.7 to 3.2 eV. In eight small radicals in r²SCAN, each element's largest principal values were on average within 3% of those of PySCF with all electrons. In another, whose spin lies in a p orbital of O, r²SCAN's isotropic part there was 50% too large, and HSE06's 4%. At a Zn with spin in its d shell, the core's term that is left out can exceed the isotropic coupling. In six defects' cells in r²SCAN, four k-points moved the largest isotropic coupling by at most 3%, though in three the gap closed, so a larger cell, which wasn't tried, might not hold the electron so. LAK's and HSE06's values are at r²SCAN's structure, and would differ at their own. No second code has repeated a film.", "lab_check": "Against the largest principal values at ten nuclei, of interstitial Zn in ZnSe, H in CaF₂, muonium in MgO and the radicals ZnH, GaO and InO, HSE06's median miss was 5%, with eight within 30%, which passes our bars of 15% and three quarters. r²SCAN's was 5%, and LAK's 6%. But the only Ga and In among them, in GaO and InO, were 46 and 68% too small in HSE06, 30 and 44% in r²SCAN, and 10 and 12% in LAK. We found no measured coupling of a vacancy, or in a film.", "series": "Hyperfine couplings: added H atoms in amorphous In–Zn oxide (In:Zn = 1:3)", "cell": {"name": "cell 6, site 104", "atoms_with_no_defect": "In18 Zn54 O81", "side_Å": 12.46, "film's_density_g/cm³": 6.03}, "charge": "0", "hydrogen_is": "H on metal", "about_this_form": ["This form is a minimum in r²SCAN, but not in HSE06. Relaxing it in HSE06 in our DFT code led to another structure, with a move of 1.7 Å and a formation energy about 2.7 eV lower, whose highest electron lies in the conduction band. All values here, HSE06's included, are at r²SCAN's structure."], "electrons": "one fewer than O²⁻, OH⁻, H⁻ and H₂ need, as with a neutral H atom or a hole on O", "energy_over_the_mean_of_the_two_neighbouring_charges'_forms_(at_−1,_the_one_that_was_searched_as_H⁻_on_metal)_in_HSE06_in_dft,_which_is_positive_if_this_form_is_never_the_stable_one_eV": 2.5, "spin's_spread": {"r²SCAN": 0.067, "LAK": 0.068, "HSE06": 0.05}, "atom_with_the_most_spin_in_its_sphere": {"r²SCAN": "H 153", "LAK": "H 153", "HSE06": "H 153"}, "nuclei,_which_are_any_H_and_the_atoms_with_the_most_spin_or_contact_density": [{"nucleus": "¹H of atom 153", "neighbours_(and_how_many_O_each_metal_has)": "Zn at 1.74 Å (3 O), Zn at 1.85 Å (4 O), In at 2.13 Å (6 O); nearest O at 2.18 and 2.34 Å", "spin_in_s,_p_and_d": {"r²SCAN": "0.168 0.001 0.000", "LAK": "0.166 0.001 0.000", "HSE06": "0.202 0.001 0.000"}, "isotropic_coupling_MHz": {"HSE06": 776}, "principal_values_MHz": {"HSE06": [771, 778, 779]}}, {"nucleus": "¹⁷O of atom 107", "neighbours_(and_how_many_O_each_metal_has)": "Zn at 1.97 Å (4 O), Zn at 2.03 Å (4 O), In at 2.19 Å (5 O), In at 2.39 Å (6 O); H at 2.18 Å", "from_the_defect_Å": 2.18, "in_the_perfect_film": "Zn at 1.95 Å (4 O), Zn at 2.14 Å (5 O), In at 2.24 Å (5 O), In at 2.27 Å (6 O)", "moved_from_there_Å": 0.23, "spin_in_s,_p_and_d": {"r²SCAN": "0.005 0.121 0.000", "LAK": "0.005 0.126 0.000", "HSE06": "0.006 0.139 0.000"}, "isotropic_coupling_MHz": {"HSE06": -43.8}, "principal_values_MHz": {"HSE06": [-17.4, -17.5, -96.5]}}, {"nucleus": "¹⁷O of atom 126", "neighbours_(and_how_many_O_each_metal_has)": "Zn at 1.90 Å (3 O), Zn at 1.95 Å (4 O), In at 2.08 Å (5 O)", "from_the_defect_Å": 2.34, "in_the_perfect_film": "Zn at 1.88 Å (3 O), Zn at 1.95 Å (4 O), In at 2.10 Å (5 O)", "moved_from_there_Å": 0.16, "spin_in_s,_p_and_d": {"r²SCAN": "0.003 0.092 0.000", "LAK": "0.004 0.096 0.000", "HSE06": "0.004 0.098 0.000"}, "isotropic_coupling_MHz": {"HSE06": -26.0}, "principal_values_MHz": {"HSE06": [-6.9, -7.4, -63.6]}}, {"nucleus": "⁶⁷Zn of atom 49", "neighbours": "O at 1.89, 1.90 and 1.95 Å; H at 1.74 Å; nearest metal Zn at 2.70 Å", "from_the_defect_Å": 1.74, "in_the_perfect_film": "O at 1.88, 1.88 and 1.92 Å; nearest metal Zn at 2.74 Å", "moved_from_there_Å": 0.11, "spin_in_s,_p_and_d": {"r²SCAN": "-0.006 0.015 0.045", "LAK": "-0.007 0.014 0.046", "HSE06": "-0.007 0.019 0.042"}, "isotropic_coupling_MHz": {"HSE06": -36.4}, "principal_values_MHz": {"HSE06": [-19.7, -41.1, -48.4]}}, {"nucleus": "⁶⁷Zn of atom 71", "neighbours": "O at 1.94, 1.95, 1.97 and 2.03 Å; H at 1.85 Å; nearest metal Zn at 2.70 Å", "from_the_defect_Å": 1.85, "in_the_perfect_film": "O at 1.93, 1.94, 1.95 and 2.02 Å; nearest metal Zn at 2.74 Å", "moved_from_there_Å": 0.09, "spin_in_s,_p_and_d": {"r²SCAN": "-0.009 -0.009 0.052", "LAK": "-0.009 -0.010 0.058", "HSE06": "-0.009 -0.009 0.043"}, "isotropic_coupling_MHz": {"HSE06": -40.0}, "principal_values_MHz": {"HSE06": [-30.8, -42.1, -47.1]}}, {"nucleus": "¹¹⁵In of atom 14", "neighbours": "O at 2.14, 2.15, 2.16, 2.18, 2.39 and 2.46 Å; H at 2.13 Å; nearest metal Zn at 2.99 Å", "from_the_defect_Å": 2.13, "in_the_perfect_film": "O at 2.13, 2.14, 2.16, 2.18, 2.27 and 2.44 Å; nearest metal Zn at 2.99 Å", "moved_from_there_Å": 0.04, "spin_in_s,_p_and_d": {"r²SCAN": "-0.004 0.003 0.008", "LAK": "-0.004 0.003 0.007", "HSE06": "-0.006 0.002 0.008"}, "isotropic_coupling_MHz": {"HSE06": -162}, "principal_values_MHz": {"HSE06": [-139, -172, -174]}}, {"nucleus": "¹¹⁵In of atom 17", "neighbours": "O at 2.03, 2.08, 2.09 and 2.11 Å; nearest metal Zn at 2.98 Å", "from_the_defect_Å": 2.65, "in_the_perfect_film": "O at 2.02, 2.07, 2.09 and 2.13 Å; nearest metal Zn at 2.93 Å", "moved_from_there_Å": 0.07, "spin_in_s,_p_and_d": {"r²SCAN": "-0.002 -0.002 0.000", "LAK": "-0.002 -0.003 0.000", "HSE06": "-0.002 -0.003 -0.001"}, "isotropic_coupling_MHz": {"HSE06": -57.8}, "principal_values_MHz": {"HSE06": [-55.9, -57.8, -59.6]}}], "ESR_pattern's_standard_deviation_mT": {"whole": {"r²SCAN": 18.4, "LAK": 17.4, "HSE06": 23.1}, "without_the_nucleus_that_adds_most": {"r²SCAN": 13.9, "LAK": 13.0, "HSE06": 16.0}}, "run_times": ["r²SCAN single point with spin, and hyperfine couplings, in VASP (154 atoms): 1,094 s on 16 vCPUs (Intel Xeon).", "LAK single point with spin, and hyperfine couplings, in VASP (154 atoms): 1,829 s on 16 vCPUs (AMD EPYC).", "HSE06 single point with spin, and hyperfine couplings, in VASP (154 atoms): 6,890 s on 32 vCPUs (AMD EPYC)."]}